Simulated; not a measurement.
{"material": "TiN(001) on C-ended MoC(0001) (tungsten carbide structure)", "family": "metal films on conducting carbides and nitrides", "design": {"metal": "TiN(001)", "substrate": "MoC(0001):C"}, "interface": "TiN(001) on C-ended MoC(0001) (tungsten carbide structure)", "metal_structure": "rock salt", "model": "A clean film on a clean face, at 0 K. It is strained to a common cell with at least six of its atoms to a layer, and never to a smaller one or a multiple of that, even where the two lattices match, so it usually meets the face at many different sites. The work of adhesion is the work to part them, or twice the metal's surface energy if that is less. The contact angle follows from it by the Young–Dupré equation.", "method": "r²SCAN+rVV10 with PAW at 450 eV, in the DFT code. The learned potential PET-MAD searched for the face's reconstruction and the film's placing, and DFT relaxed the lowest that it found, with the ceramic's lower half held and the film's outer layers rigid. There is no dipole correction. Each material's crystal and surface energy, and an insulator's band edges, were calculated once beforehand, and aren't among this design's timed runs.", "check_against_measurements": {"summary": "The work of adhesion was compared with published wetting, mostly read at second hand (Samsonov 1980, Xiao 1996, Nicholas 1998, Frage 2002, and others). Nearly all is of liquid drops, whose works were divided by 0.78, the median ratio of the liquids' measured tensions to the calculated surface energies. Only six pairs on these crystals were scored, too few for a verdict. Changes between Ag, Cu, Co and Ni on TiN were 0.89 J/m² off, against 1.68 for predicting none. The one change of substrate was 2.7 J/m² off, against a single doubtful angle for Co on ZrN, so the least change is supported only for a change of metal. On TiN and TiC, Ag, Cu, Co and Sn came out 0.5 to 1.2 J/m² too high. Pairs that reacted in the laboratory or were disputed were left out, though some are allowed here, such as Co on TiC. The angle was not scored, and the height is unchecked. Those six are all on the rock salt structure. Two that were found later, Cu on Mo₂C and Ag on Ti₂SnC, were missed by 0.1 and 0.2 J/m². The second was calculated to wet fully, so its value is just twice silver's surface energy. The other structures are unchecked, as are films of Sb, Bi and compounds.", "properties": {"work of adhesion": {"bar": "missed, with an error in a change of 1.30 J/m² where at most 0.45 was allowed, on 4 independent changes where 8 were needed", "least_change_taken_as_resolved": "1.5 J/m²"}}}, "warnings": ["This face's ending names its highest atoms, or an ionic crystal's highest cation, which needn't make up its whole outer plane.", "The film is perfectly ordered, and none of its elements is let gather at a face. Its contact angle is only formal."], "caution": "Some of these results are doubtful; see the notes after them.", "work_of_adhesion_J_per_m2": 3.56, "work_to_part_J_per_m2": 4.19, "work_to_part_before_sides_relax_J_per_m2": 8.8, "work_to_part_by_PET_MAD_J_per_m2": 3.8, "given_back_as_sides_relax_J_per_m2": {"film": 3.92, "ceramic": 0.69}, "contact_angle_degrees": 0, "metal_surface_energy_J_per_m2": 1.78, "ceramic_surface_energy_mean_of_both_faces_J_per_m2": 5.04, "first_layer_above_highest_ceramic_atom_angstrom": 1.89, "first_layer_to_nearest_ceramic_atom": {"N–Mo": {"least_angstrom": 3.58, "mean_angstrom": 3.73, "film_atoms": 10, "film_atoms_near_the_least": 10, "near_means_within_angstrom": 0.35}, "N–C": {"least_angstrom": 2.41, "mean_angstrom": 2.6, "film_atoms": 10, "film_atoms_near_the_least": 9, "near_means_within_angstrom": 0.35}, "Ti–Mo": {"least_angstrom": 2.86, "mean_angstrom": 3.06, "film_atoms": 10, "film_atoms_near_the_least": 8, "near_means_within_angstrom": 0.35}, "Ti–C": {"least_angstrom": 1.95, "mean_angstrom": 2.04, "film_atoms": 10, "film_atoms_near_the_least": 10, "near_means_within_angstrom": 0.35}}, "in_the_top_angstrom_of_a_cell_of_the_bare_face": "1 C", "area_angstrom2": 87.8, "film_principal_strains": [0.0452, -0.0593], "angle_as_laid_between_film_shortest_in_plane_bond_and_face_shortest_repeat_degrees": 0.0, "k_mesh": [3, 3, 1], "crystals": ["MoC is indexed in P-6m2, with a = 2.906 Å, c = 2.815 Å, as DFT relaxed it. It started from the Materials Project's entry mp-2305, which PET-MAD relaxed first."], "structure_relaxed_by_PET_MAD": {"cell_angstrom": [[-8.718, 0.0, 0.0], [2.906, -10.067, 0.0], [0.0, 0.0, 26.566]], "elements": ["Mo", "Mo", "Mo", "Mo", "Mo", "Mo", "Mo", "Mo", "Mo", "Mo", "Mo", "Mo", "C", "C", "C", "C", "C", "C", "C", "C", "C", "C", "C", "C", "Mo", "Mo", "Mo", "Mo", "Mo", "Mo", "Mo", "Mo", "Mo", "Mo", "Mo", "Mo", "C", "C", "C", "C", "C", "C", "C", "C", "C", "C", "C", "C", "Mo", "Mo", "Mo", "Mo", "Mo", "Mo", "Mo", "Mo", "Mo", "Mo", "Mo", "Mo", "C", "C", "C", "C", "C", "C", "C", "C", "C", "C", "C", "C", "Ti", "Ti", "Ti", "Ti", "Ti", "Ti", "Ti", "Ti", "Ti", "Ti", "N", "N", "N", "N", "N", "N", "N", "N", "N", "N", "Ti", "Ti", "Ti", "Ti", "Ti", "Ti", "Ti", "Ti", "Ti", "Ti", "N", "N", "N", "N", "N", "N", "N", "N", "N", "N", "Ti", "Ti", "Ti", "Ti", "Ti", "Ti", "Ti", "Ti", "Ti", "Ti", "N", "N", "N", "N", "N", "N", "N", "N", "N", "N", "Ti", "Ti", "Ti", "Ti", "Ti", "Ti", "Ti", "Ti", "Ti", "Ti", "N", "N", "N", "N", "N", "N", "N", "N", "N", "N"], "positions_angstrom": [[-4.359, -7.55, 5.5], [-5.812, -5.033, 5.5], [-7.265, -2.516, 5.5], [-1.453, -7.55, 5.5], [-2.906, -5.033, 5.5], [-4.359, -2.516, 5.5], [-2.906, -10.066, 5.5], [1.453, -7.55, 5.5], [0.0, -5.033, 5.5], [-1.453, -2.516, 5.5], [0.0, -10.066, 5.5], [-5.812, -10.066, 5.5], [-4.359, -5.872, 6.826], [-5.812, -3.356, 6.826], [-7.265, -0.839, 6.826], [-1.453, -5.872, 6.826], [-2.906, -3.356, 6.826], [-4.359, -0.839, 6.826], [-2.906, -8.389, 6.826], [1.453, -5.872, 6.826], [0.0, -3.356, 6.826], [-1.453, -0.839, 6.826], [0.0, -8.389, 6.826], [-5.812, -8.389, 6.826], [-4.359, -7.55, 8.279], [-5.812, -5.033, 8.279], [-7.265, -2.517, 8.279], [-1.453, -7.55, 8.279], [-2.906, -5.033, 8.279], [-4.359, -2.517, 8.279], [-5.812, 0.0, 8.279], [1.453, -7.55, 8.279], [0.0, -5.033, 8.279], [-1.453, -2.517, 8.279], [-2.906, 0.0, 8.279], [0.0, 0.0, 8.279], [-4.366, -5.86, 9.67], [-5.81, -3.367, 9.681], [-7.267, -0.845, 9.654], [-1.453, -5.854, 9.644], [-2.906, -3.338, 9.674], [-4.351, -0.837, 9.64], [-2.914, -8.401, 9.641], [1.468, -5.879, 9.696], [-0.001, -3.349, 9.669], [-1.449, -0.85, 9.659], [0.003, -8.383, 9.648], [-5.822, -8.389, 9.654], [-4.347, -7.57, 11.107], [-5.793, -5.057, 11.211], [-7.27, -2.526, 11.167], [-1.478, -7.544, 11.064], [-2.908, -5.016, 11.111], [-4.352, -2.504, 11.139], [-5.808, -0.011, 11.126], [1.453, -7.564, 11.173], [0.016, -5.015, 11.117], [-1.455, -2.514, 11.193], [-2.892, 0.031, 11.094], [0.015, -0.006, 11.125], [-4.214, -5.965, 12.401], [-5.82, -3.342, 12.362], [-7.284, -0.828, 12.358], [-1.471, -5.821, 12.312], [-3.001, -3.382, 12.453], [-4.309, -0.788, 12.332], [-2.95, -8.394, 12.34], [1.447, -5.893, 12.45], [0.005, -3.357, 12.397], [-1.404, -0.76, 12.381], [-0.084, -8.38, 12.365], [-5.703, -8.41, 12.392], [-6.007, -16.752, 13.528], [-5.947, -13.406, 14.43], [-8.457, -15.204, 13.973], [-10.086, -17.573, 14.009], [-6.381, -9.51, 14.029], [-8.496, -11.543, 13.764], [-10.643, -13.332, 14.086], [-3.649, -15.516, 14.428], [-10.305, -9.233, 13.65], [-3.961, -11.264, 14.281], [-8.368, -9.667, 14.646], [-5.68, -15.346, 14.843], [-7.931, -17.251, 14.579], [-4.161, -9.372, 14.719], [-5.929, -11.417, 14.749], [-7.971, -13.39, 14.766], [-10.286, -15.25, 14.762], [-3.362, -17.44, 14.744], [-10.562, -11.439, 14.678], [-3.829, -13.382, 14.771], [-3.461, -17.46, 16.674], [-3.738, -13.386, 16.78], [-5.78, -15.429, 16.782], [-7.815, -17.401, 16.474], [-4.018, -9.35, 16.704], [-6.073, -11.367, 16.732], [-8.115, -13.386, 16.711], [-10.134, -15.408, 16.763], [-8.423, -9.394, 16.507], [-10.442, -11.378, 16.646], [-5.646, -17.455, 16.841], [-5.928, -13.391, 16.843], [-7.963, -15.416, 16.856], [-9.971, -17.416, 16.822], [-6.24, -9.377, 16.829], [-8.258, -11.385, 16.88], [-10.28, -13.376, 16.853], [-3.598, -15.429, 16.797], [-10.575, -9.344, 16.81], [-3.877, -11.366, 16.831], [-5.636, -17.424, 18.954], [-5.927, -13.398, 18.954], [-7.961, -15.411, 18.954], [-9.995, -17.424, 18.954], [-6.217, -9.371, 18.954], [-8.252, -11.384, 18.954], [-10.286, -13.398, 18.954], [-3.602, -15.411, 18.954], [-10.576, -9.371, 18.954], [-3.892, -11.384, 18.954], [-8.397, -9.371, 18.954], [-5.781, -15.411, 18.954], [-7.816, -17.424, 18.954], [-4.038, -9.371, 18.954], [-6.072, -11.384, 18.954], [-8.106, -13.398, 18.954], [-10.14, -15.411, 18.954], [-3.457, -17.424, 18.954], [-10.431, -11.384, 18.954], [-3.747, -13.398, 18.954], [-3.457, -17.424, 21.066], [-3.747, -13.398, 21.066], [-5.781, -15.411, 21.066], [-7.816, -17.424, 21.066], [-4.038, -9.371, 21.066], [-6.072, -11.384, 21.066], [-8.106, -13.398, 21.066], [-10.14, -15.411, 21.066], [-8.397, -9.371, 21.066], [-10.431, -11.384, 21.066], [-5.636, -17.424, 21.066], [-5.927, -13.398, 21.066], [-7.961, -15.411, 21.066], [-9.995, -17.424, 21.066], [-6.217, -9.371, 21.066], [-8.252, -11.384, 21.066], [-10.286, -13.398, 21.066], [-3.602, -15.411, 21.066], [-10.576, -9.371, 21.066], [-3.892, -11.384, 21.066]]}, "structure_relaxed_by_DFT": {"cell_angstrom": [[-8.718, 0.0, 0.0], [2.906, -10.067, 0.0], [0.0, 0.0, 26.566]], "elements": ["Mo", "Mo", "Mo", "Mo", "Mo", "Mo", "Mo", "Mo", "Mo", "Mo", "Mo", "Mo", "C", "C", "C", "C", "C", "C", "C", "C", "C", "C", "C", "C", "Mo", "Mo", "Mo", "Mo", "Mo", "Mo", "Mo", "Mo", "Mo", "Mo", "Mo", "Mo", "C", "C", "C", "C", "C", "C", "C", "C", "C", "C", "C", "C", "Mo", "Mo", "Mo", "Mo", "Mo", "Mo", "Mo", "Mo", "Mo", "Mo", "Mo", "Mo", "C", "C", "C", "C", "C", "C", "C", "C", "C", "C", "C", "C", "Ti", "Ti", "Ti", "Ti", "Ti", "Ti", "Ti", "Ti", "Ti", "Ti", "N", "N", "N", "N", "N", "N", "N", "N", "N", "N", "Ti", "Ti", "Ti", "Ti", "Ti", "Ti", "Ti", "Ti", "Ti", "Ti", "N", "N", "N", "N", "N", "N", "N", "N", "N", "N", "Ti", "Ti", "Ti", "Ti", "Ti", "Ti", "Ti", "Ti", "Ti", "Ti", "N", "N", "N", "N", "N", "N", "N", "N", "N", "N", "Ti", "Ti", "Ti", "Ti", "Ti", "Ti", "Ti", "Ti", "Ti", "Ti", "N", "N", "N", "N", "N", "N", "N", "N", "N", "N"], "positions_angstrom": [[-4.359, -7.55, 5.5], [-5.812, -5.033, 5.5], [-7.265, -2.516, 5.5], [-1.453, -7.55, 5.5], [-2.906, -5.033, 5.5], [-4.359, -2.516, 5.5], [-2.906, -10.066, 5.5], [1.453, -7.55, 5.5], [0.0, -5.033, 5.5], [-1.453, -2.516, 5.5], [0.0, -10.066, 5.5], [-5.812, -10.066, 5.5], [-4.359, -5.872, 6.826], [-5.812, -3.356, 6.826], [-7.265, -0.839, 6.826], [-1.453, -5.872, 6.826], [-2.906, -3.356, 6.826], [-4.359, -0.839, 6.826], [-2.906, -8.389, 6.826], [1.453, -5.872, 6.826], [0.0, -3.356, 6.826], [-1.453, -0.839, 6.826], [0.0, -8.389, 6.826], [-5.812, -8.389, 6.826], [-4.359, -7.55, 8.279], [-5.812, -5.033, 8.279], [-7.265, -2.517, 8.279], [-1.453, -7.55, 8.279], [-2.906, -5.033, 8.279], [-4.359, -2.517, 8.279], [-5.812, 0.0, 8.279], [1.453, -7.55, 8.279], [0.0, -5.033, 8.279], [-1.453, -2.517, 8.279], [-2.906, 0.0, 8.279], [0.0, 0.0, 8.279], [-4.368, -5.861, 9.662], [-5.816, -3.373, 9.655], [-7.27, -0.842, 9.625], [-1.456, -5.858, 9.647], [-2.911, -3.356, 9.635], [-4.354, -0.843, 9.611], [-2.914, -8.395, 9.627], [1.46, -5.869, 9.68], [-0.007, -3.357, 9.649], [-1.458, -0.851, 9.619], [0.004, -8.383, 9.632], [-5.818, -8.377, 9.629], [-4.339, -7.564, 11.106], [-5.802, -5.041, 11.214], [-7.279, -2.516, 11.127], [-1.474, -7.55, 11.057], [-2.908, -5.014, 11.144], [-4.364, -2.494, 11.104], [-5.824, -0.01, 11.116], [1.466, -7.566, 11.13], [0.014, -5.01, 11.129], [-1.467, -2.512, 11.151], [-2.897, 0.007, 11.09], [-0.003, -0.002, 11.091], [-4.2, -5.984, 12.43], [-5.831, -3.194, 12.374], [-7.325, -0.801, 12.322], [-1.465, -5.867, 12.339], [-2.966, -3.256, 12.404], [-4.338, -0.782, 12.3], [-2.934, -8.434, 12.328], [1.458, -5.918, 12.442], [0.012, -3.307, 12.385], [-1.396, -0.776, 12.355], [-0.054, -8.451, 12.347], [-5.706, -8.437, 12.369], [-5.927, -16.849, 13.464], [-5.942, -13.593, 14.36], [-8.353, -15.486, 14.051], [-10.14, -17.634, 13.961], [-6.295, -9.614, 13.966], [-8.261, -11.682, 13.853], [-10.445, -13.528, 13.936], [-3.648, -15.603, 14.404], [-10.193, -9.3, 13.589], [-3.891, -11.558, 14.067], [-8.336, -9.776, 14.64], [-5.725, -15.518, 14.856], [-7.939, -17.413, 14.572], [-4.224, -9.542, 14.644], [-6.04, -11.599, 14.679], [-8.025, -13.597, 14.729], [-10.277, -15.473, 14.758], [-3.388, -17.584, 14.705], [-10.494, -11.675, 14.636], [-3.837, -13.584, 14.727], [-3.494, -17.629, 16.594], [-3.77, -13.549, 16.69], [-5.8, -15.61, 16.733], [-7.843, -17.587, 16.462], [-4.054, -9.534, 16.499], [-6.104, -11.544, 16.618], [-8.14, -13.564, 16.658], [-10.172, -15.579, 16.698], [-8.429, -9.56, 16.469], [-10.453, -11.552, 16.526], [-5.672, -17.623, 16.819], [-5.95, -13.557, 16.803], [-8.002, -15.59, 16.81], [-10.013, -17.599, 16.785], [-6.257, -9.551, 16.799], [-8.279, -11.566, 16.816], [-10.314, -13.554, 16.83], [-3.628, -15.593, 16.766], [-10.606, -9.53, 16.76], [-3.911, -11.538, 16.761], [-5.669, -17.596, 18.907], [-5.959, -13.569, 18.907], [-7.994, -15.583, 18.907], [-10.028, -17.596, 18.907], [-6.25, -9.543, 18.907], [-8.284, -11.556, 18.907], [-10.318, -13.569, 18.907], [-3.635, -15.583, 18.907], [-10.609, -9.543, 18.907], [-3.925, -11.556, 18.907], [-8.43, -9.543, 18.907], [-5.814, -15.583, 18.907], [-7.848, -17.596, 18.907], [-4.07, -9.543, 18.907], [-6.105, -11.556, 18.907], [-8.139, -13.569, 18.907], [-10.173, -15.583, 18.907], [-3.489, -17.596, 18.907], [-10.464, -11.556, 18.907], [-3.78, -13.569, 18.907], [-3.489, -17.596, 21.02], [-3.78, -13.569, 21.02], [-5.814, -15.583, 21.02], [-7.848, -17.596, 21.02], [-4.071, -9.543, 21.02], [-6.105, -11.556, 21.02], [-8.139, -13.569, 21.02], [-10.173, -15.583, 21.02], [-8.43, -9.543, 21.02], [-10.464, -11.556, 21.02], [-5.669, -17.596, 21.02], [-5.959, -13.569, 21.02], [-7.994, -15.583, 21.02], [-10.028, -17.596, 21.02], [-6.25, -9.543, 21.02], [-8.284, -11.556, 21.02], [-10.318, -13.569, 21.02], [-3.635, -15.583, 21.02], [-10.609, -9.543, 21.02], [-3.925, -11.556, 21.02]]}, "work_of_adhesion_is_capped": "The calculated work to part is larger than the metal's own work of cohesion, so the work of adhesion is the latter. The work to part is the interface's, and a margin of under about 0.1 J/m² doesn't settle which would break first.", "notes_on_the_results": {"warnings": ["The first layer has been pulled out of shape. For 7 of its 10 Ti, the nearest atom of the film's other layers is 2.78 to 3.45 Å away, against 2.11 Å as it was laid. Parting the film just behind that layer wasn't calculated.", "The ceramic's top, from which the height is taken, is at its highest C, and 0.21 Å above the bare face's. Of the atoms in its outer 1 Å, 9 of 12 C have risen by 0.11 to 0.21 Å. The rest have kept their heights within 0.1 Å."]}, "run_times": ["search of a film's placings with PET-MAD (152 atoms): 238 s on 16 vCPUs (AMD EPYC).", "r²SCAN+rVV10 relaxation of a slab, 6 runs (72 to 152 atoms): 31 to 1,301 s each on 16 vCPUs (AMD EPYC, Intel Xeon)."]}